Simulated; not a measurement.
{"series": "Ca on C's site in different crystals", "what_changes": "the host, in order of its band gap", "about": "These values are gathered from the members' own records, and the series may have further members that aren't given here. A pair of members is compared in the methods that have both. The methods disagree on it if two put it in opposite orders, each by more than any stated margin, and it's otherwise too close to tell if one is within that margin. Signs are counted likewise. A percentage is null where the mean size is within the margin. Agreement between methods doesn't show that they're right.", "quantities": [{"quantity": "the donor level, at which it stops being positive, in eV below the conduction-band bottom", "methods_and_checks": ["Each member is one guest atom in a supercell at one k-point, corrected for the cell's size, and usually by a larger cell in r²SCAN, which in narrow gaps has four. With VASP its structures were searched for in PBEsol and relaxed in r²SCAN, with rVV10 where that is named. The hybrids HSE06 and DD-RSH-CAM, in our DFT code, start mainly from those and from each other's, and r²SCAN's levels are set against HSE06's band edges, so the three aren't independent. Spin–orbit coupling is left out. Where an element has several sites, members may be on different ones. A value that isn't settled is left out, and the members' own records have further doubts. On 104 measured levels r²SCAN was 14% of the gap off on average, which passed our mark. It missed on 3d metals on a site and in Ge. On 105 measured levels HSE06 was 13% of the gap off on average, which passed our mark. It missed on 3d metals on a site, on interstitials and in Ge. On 98 measured levels DD-RSH-CAM was 16% of the gap off on average, which passed our mark. It missed on 3d metals on a site, on interstitials, in Ge, on single acceptors, on interstitial hydrogen and on 3d metals. The tests of the method as it's run here weren't blind: the calculation, and our rules for which values count, were refined after results on those cases had been seen, though nothing was fitted to them. In earlier blind tests against measurement, all three passed our mark on hydrogen and missed it on single donors, and r²SCAN passed it on 3d metals and missed it on single acceptors. A level in the gap is never negative, so the tally of signs says nothing here."], "members": [{"member": "SiC (F-43m)", "note": "It is probably shallower than is given in r²SCAN. A spread carrier makes it less sure in HSE06. It isn't settled in DD-RSH-CAM.", "r²SCAN": 0.05, "HSE06": 0.13}, {"member": "SiC (P6_3mc)", "r²SCAN": 0.97, "HSE06": 1.34, "DD-RSH-CAM": 1.34}, {"member": "C (Fd-3m)", "note": "It was also given starting structures that our other runs suggested, which other members may have lacked.", "r²SCAN": 3.32, "HSE06": 3.44, "DD-RSH-CAM": 3.49}], "agreement": {"margin": 0.05, "all methods": {"on_each_member's_sign": {"agree": 2, "disagree": 0, "too_close_to_tell": 1}, "on_each_pair's_order": {"agree": 3, "disagree": 0}}, "HSE06 against r²SCAN": {"on_each_member's_sign": {"agree": 2, "disagree": 0, "too_close_to_tell": 1}, "on_each_pair's_order": {"agree": 3, "disagree": 0}, "mean_difference": 0.19, "mean_absolute_difference_as_percent_of_the_mean_size": 13.1, "mean_absolute_difference_in_changes_between_members_as_percent_of_their_mean_size": 8.9}, "DD-RSH-CAM against r²SCAN": {"on_each_member's_sign": {"agree": 2, "disagree": 0}, "on_each_pair's_order": {"agree": 1, "disagree": 0}, "mean_difference": 0.27, "mean_absolute_difference_as_percent_of_the_mean_size": 12.6, "mean_absolute_difference_in_changes_between_members_as_percent_of_their_mean_size": 8.5}}}, {"quantity": "the acceptor level, at which it turns negative, in eV above the valence-band top", "methods_and_checks": ["Each member is one guest atom in a supercell at one k-point, corrected for the cell's size, and usually by a larger cell in r²SCAN, which in narrow gaps has four. With VASP its structures were searched for in PBEsol and relaxed in r²SCAN, with rVV10 where that is named. The hybrids HSE06 and DD-RSH-CAM, in our DFT code, start mainly from those and from each other's, and r²SCAN's levels are set against HSE06's band edges, so the three aren't independent. Spin–orbit coupling is left out. Where an element has several sites, members may be on different ones. A value that isn't settled is left out, and the members' own records have further doubts. On 104 measured levels r²SCAN was 14% of the gap off on average, which passed our mark. It missed on 3d metals on a site and in Ge. On 105 measured levels HSE06 was 13% of the gap off on average, which passed our mark. It missed on 3d metals on a site, on interstitials and in Ge. On 98 measured levels DD-RSH-CAM was 16% of the gap off on average, which passed our mark. It missed on 3d metals on a site, on interstitials, in Ge, on single acceptors, on interstitial hydrogen and on 3d metals. The tests of the method as it's run here weren't blind: the calculation, and our rules for which values count, were refined after results on those cases had been seen, though nothing was fitted to them. In earlier blind tests against measurement, all three passed our mark on hydrogen and missed it on single donors, and r²SCAN passed it on 3d metals and missed it on single acceptors. A level in the gap is never negative, so the tally of signs says nothing here."], "members": [{"member": "SiC (F-43m)", "note": "None was found in r²SCAN and HSE06. It isn't settled in DD-RSH-CAM."}, {"member": "SiC (P6_3mc)", "r²SCAN": 2.44, "HSE06": 2.59, "DD-RSH-CAM": 2.65}, {"member": "C (Fd-3m)", "note": "It was also given starting structures that our other runs suggested, which other members may have lacked.", "r²SCAN": 2.52, "HSE06": 2.38, "DD-RSH-CAM": 2.57}], "agreement": {"margin": 0.05, "all methods": {"on_each_member's_sign": {"agree": 2, "disagree": 0}, "on_each_pair's_order": {"agree": 0, "disagree": 1}}, "HSE06 against r²SCAN": {"on_each_member's_sign": {"agree": 2, "disagree": 0}, "on_each_pair's_order": {"agree": 0, "disagree": 1}, "mean_difference": 0.005, "mean_absolute_difference_as_percent_of_the_mean_size": 5.8, "mean_absolute_difference_in_changes_between_members_as_percent_of_their_mean_size": 362.5}, "DD-RSH-CAM against r²SCAN": {"on_each_member's_sign": {"agree": 2, "disagree": 0}, "on_each_pair's_order": {"agree": 0, "disagree": 1}, "mean_difference": 0.13, "mean_absolute_difference_as_percent_of_the_mean_size": 5.2, "mean_absolute_difference_in_changes_between_members_as_percent_of_their_mean_size": 200.0}}}, {"quantity": "formation energy from the elements at 0 K, with the Fermi level in mid-gap, in eV", "methods_and_checks": ["The guest comes from its element at 0 K, and any atom that it replaces returns to its own, so no compound limits their chemical potentials. The Fermi level is in the middle of HSE06's gap, and each method has its own lowest charge there. The elements have r²SCAN's structures and magnetic orders in each method, but for weak moments and moves worth under 0.05 eV, and any change that r²SCAN found in a larger supercell is added in each. Unless it's noted otherwise, the r²SCAN and rev-vdW-DF2 values are VASP's, shifted by our DFT code's difference from it on single points in r²SCAN. The HSE06 value comes from the same code and supercells as its levels, with no dispersion forces. The rev-vdW-DF2 value comes from single points in VASP on r²SCAN's structures and spins, at each charge within 0.5 eV of the lowest in r²SCAN. HSE06's and rev-vdW-DF2's formation energies haven't been checked against measurements."], "members": [{"member": "SiC (F-43m)", "r²SCAN": 8.69, "HSE06": 9.01, "rev-vdW-DF2": 8.21}, {"member": "SiC (P6_3mc)", "r²SCAN": 10.05, "HSE06": 10.42, "rev-vdW-DF2": 9.51}, {"member": "C (Fd-3m)", "note": "The shift of VASP's values is 0.22 eV downwards. It was also given starting structures that our other runs suggested, which other members may have lacked.", "r²SCAN": 16.01, "HSE06": 16.43, "rev-vdW-DF2": 15.4}], "agreement": {"margin": 0.1, "all methods": {"on_each_member's_sign": {"agree": 3, "disagree": 0}, "on_each_pair's_order": {"agree": 3, "disagree": 0}}, "HSE06 against r²SCAN": {"on_each_member's_sign": {"agree": 3, "disagree": 0}, "on_each_pair's_order": {"agree": 3, "disagree": 0}, "mean_difference": 0.37, "mean_absolute_difference_as_percent_of_the_mean_size": 3.2, "mean_absolute_difference_in_changes_between_members_as_percent_of_their_mean_size": 1.4}, "rev-vdW-DF2 against r²SCAN": {"on_each_member's_sign": {"agree": 3, "disagree": 0}, "on_each_pair's_order": {"agree": 3, "disagree": 0}, "mean_difference": -0.543, "mean_absolute_difference_as_percent_of_the_mean_size": 4.7, "mean_absolute_difference_in_changes_between_members_as_percent_of_their_mean_size": 1.8}}}]}